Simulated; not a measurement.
{"formula": "HgNiOsO6", "space_group": "P312", "property": "band gap", "method": {"name": "HSE06, without phonons or spin–orbit coupling", "program": "dft", "known_error": "In our tests on 44 magnetic insulators of 3d metals, HSE06 missed the measured gap, mostly an edge of absorption, by 0.7 eV on average, and was usually too wide."}, "notes": ["Whether the gap is direct is judged in the zone of the magnetic cell, which is twice as large as the crystal's primitive cell and folds its bands.", "HSE06 can hold up moments and open a false gap in a compound that is really a metal, as many with one d electron or a mixed valence are.", "HSE06 with spin–orbit coupling isn't set up here for magnets.", "Spin–orbit coupling, which is left out, may change this gap.", "The remaining notes are on the crystal's structure and ground state.", "r²SCAN+U can choose the wrong magnetic order, or give one to a crystal that really has none."], "values": {"band_gap_eV": 0.82, "gap_type": "indirect", "least_direct_gap_eV": 1.19, "band_gap_with_spin_orbit_eV": null, "sizes_of_the_largest_moments_within_atomic_spheres_μB": {"Ni": 1.64}}, "structure": {"cell": {"a": 5.164, "c": 4.715}, "sites": [["Hg", "1a", 0, 0, 0], ["Ni", "1d", "1/3", "2/3", 0.5], ["Os", "1f", "2/3", "1/3", 0.5], ["O", "6l", 0.3854, 0.0217, 0.721]], "relaxed_in": "r²SCAN+U (U = 2.4 eV on Ni)", "starting_structure": "a calculated one from the Alexandria database"}, "ground_state": {"method": "r²SCAN+U", "program": "dft", "energy_above_hull_meV_per_atom": 113, "band_gap_eV": 0.19, "band_gap_with_spin_orbit_eV": 0.0, "magnetic_order": "antiferromagnetic"}, "run_times": {"this_property": ["HSE06 single point with band energies, 4 runs (18 atoms, 36 k-points, spin-polarised): from 66 s (bands at 10 k-points) to 2.6 min (bands at 7 k-points) on 16 vCPUs, summing to 7.6 min.", "PBEsol+U single point, 2 runs (18 atoms, 18 k-points, spin-polarised): 9 to 10 s each on 4 vCPUs (Intel Xeon).", "PBEsol+U search for the lowest filling of the orbitals (18 atoms, 18 k-points, spin-polarised, light settings): 28 s on 4 vCPUs (Intel Xeon).", "Together these used 2.1 vCPU-hours."]}}